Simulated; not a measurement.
{"formula": "V6Fe7", "space_group": "R-3m", "property": "plasma frequency and Fermi velocity", "method": {"name": "r²SCAN", "program": "The DFT code and BoltzTraP2 26.3.1", "known_error": "In our tests on 28 metals, its plasma frequencies missed the measured ones by 13% in the median and were mostly too high, most of all in the magnets Fe and FeSn, at 1.7 and 2.6 times the measured."}, "notes": ["BoltzTraP2 interpolated the bands from 1008 irreducible k-points. The sums over the Fermi surface are at 300 K, without spin–orbit coupling. The plasma frequency is Drude's, unscreened. All electrons are taken to have one mean free path λ, which isn't calculated. Correlations that make electrons heavier are left out.", "These are the figures of the magnetic order that is given, and can change much with that order.", "The remaining notes are on the crystal's structure and ground state.", "r²SCAN puts the magnetic metals Cr, Fe and Co too low in energy beside many of their compounds, so one that has been made can seem unstable, most of all where that element is among its competing phases.", "r²SCAN can give a metal moments that are too large, or that the real one lacks, and can choose the wrong order.", "r²SCAN's large moments on V made several metals' volumes over 5% too large in our tests."], "structure": {"cell": {"a": 4.694, "c": 25.188}, "sites": [["V", "6c", 0, 0, 0.1675], ["V", "6c", 0, 0, 0.3516], ["V", "6c", 0, 0, 0.4557], ["Fe", "3a", 0, 0, 0], ["Fe", "18h", 0.1661, 0.8339, 0.7439]], "relaxed_in": "r²SCAN", "starting_structure": "a calculated one, made by putting other elements into a structure from the Materials Project or the Crystallography Open Database and relaxing it with the learned potential PET-OMat"}, "values": {"plasma_frequency_eV": 2.3, "rms_fermi_velocity_1e5_m_per_s": 1.74, "resistivity_times_mean_free_path_1e-16_ohm_m2": 17.7, "lowest_plasma_frequency_eV": 2.16, "highest_plasma_frequency_eV": 2.37, "resistivity_times_mean_free_path_along_best_axis_1e-16_ohm_m2": 17.1, "resistivity_times_mean_free_path_along_worst_axis_1e-16_ohm_m2": 19.0, "spin_polarisation_of_current_percent": -4}, "ground_state": {"method": "r²SCAN", "program": "dft", "energy_above_hull_meV_per_atom": 126, "magnetic_order": "ferrimagnetic"}, "notes_on_the_results": {"notes": ["The plasma frequency is 2.37 eV in the ab plane and 2.16 along c, with a root mean square of 2.30.", "The resistivity times λ is 17.1 × 10⁻¹⁶ Ω m² in the ab plane and 19.0 along c, with a harmonic mean of 17.7.", "The mean plasma frequency is 1.60 eV for the majority spin and 1.66 eV for the minority spin, which add in squares. In these sums the two spins have 0.31 and 0.52 states per eV and atom, with root-mean-square velocities of 1.97 and 1.58 × 10⁵ m/s. With one relaxation time, the current's spin polarisation is 4%, in favour of the minority spin."]}, "run_times": {"this_property": ["r²SCAN single point with band energies, 9 runs (13 atoms, 578 k-points, spin-polarised): from 21 s (bands at 58 k-points) to 50 s (bands at 336 k-points) on 16 vCPUs (AMD EPYC), summing to 6.1 min.", "BoltzTraP2, band interpolation and Boltzmann transport, 4 runs (13 atoms): from 7 s (20 bands, 144 irreducible k-points) to 19 s (21 bands, 1,008 irreducible k-points) on 4 vCPUs (AMD EPYC), summing to 44 s.", "Together these used 1.7 vCPU-hours."]}}